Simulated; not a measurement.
{"formula": "CsAuSe3", "space_group": "C2/c", "property": "refractive index and optical absorption", "method": {"name": "r²SCAN+rVV10 by independent particles, moved to HSE06's gap, without excitons, local fields, phonons or spin–orbit coupling", "program": "dft", "known_error": "In our tests on 54 crystals with direct gaps over 1.2 eV, it missed the refractive index measured below the gap by 3% on average, while Abbe numbers were about a quarter too high, and absorption near the edge was often only half the measured."}, "notes": ["Local fields, which are strong in a molecule or a molecular ion, would lower the index most along its bonds, and can halve the birefringence. If p, d or f levels of Au form a band edge, spin–orbit coupling mixes them, which can brighten a weak or forbidden transition, though not one that parity forbids, and can shrink the spread between polarisations.", "The onsets share the error of HSE06's gap. In our tests on 150 semiconductors to which it gave 1 to 4 eV, HSE06 missed the measured gap by 0.3 eV on average, and was up to about 1 eV too narrow in ionic ones.", "Coordinates of k are in the reciprocal axes of the conventional cell.", "The remaining notes are on the crystal's structure and ground state.", "The gap in r²SCAN+rVV10 is typically 20 to 30% too narrow, by our tests."], "caution": "Some of these results are doubtful; see the notes after them.", "structure": {"cell": {"a": 6.519, "b": 13.524, "c": 7.576, "beta": 111.72}, "sites": [["Cs", "4e", 0, 0.1518, 0.25], ["Au", "4e", 0, 0.4259, 0.25], ["Se", "4e", 0, 0.8035, 0.25], ["Se", "8f", 0.2181, 0.4133, 0.0526]], "relaxed_in": "r²SCAN+rVV10", "starting_structure": "a measured one from the Crystallography Open Database"}, "values": {"refractive_index_at_long_wavelengths": 2.63, "electronic_permittivity": 6.89, "refractive_index_at_589_nm": 3.17, "refractive_index_at_589_nm_by_polarisation": {"at 25° from c": 2.84, "along b": 3.12, "at 47° from a": 3.52}, "birefringence_at_long_wavelengths": 0.381, "birefringence_at_589_nm": 0.673, "abbe_number": null, "onset_of_direct_absorption_at_1_per_μm_eV": 2.09, "onset_above_band_gap_eV": 0.35, "onset_of_direct_absorption_at_10_per_μm_eV": 2.35, "direct_absorption_at_589_nm_per_μm": 1.2, "efficiency_of_an_ideal_solar_cell_0.5_μm_thick_by_direct_absorption_percent": 16.9}, "ground_state": {"method": "r²SCAN+rVV10", "program": "dft", "energy_above_hull_meV_per_atom": 7, "magnetic_order": "none"}, "notes_on_the_results": {"notes": ["Every transition is moved up by 0.53 eV, which makes the least direct gap 2.03 eV, as in HSE06. The band gap in HSE06 is 1.74 eV, and without phonons nothing is absorbed between the two.", "The transition across r²SCAN+rVV10's least direct gap, at a point near k = (0.39, 1, −0.31), is weak: its Kane energy 2|p|²/m is 0.33 eV, as a mean over polarisations. The first transition at that point whose mean Kane energy is 1 eV or more lies 1.01 eV higher.", "Some polarisation reaches 1 per μm at 2.03 eV, and at 2.17 eV all of them do, a spread of 0.13 eV. The first polarisation lies along b and the last at 28° from a, 90° apart.", "Up to 9 eV, the mean ε₂, smoothed, has peaks of 8.6 at 3.6 eV and 7.5 at 6.2 eV.", "Light of 589 nm lies above the direct gap, so the index there is the real part of a complex one, which we haven't tested and which can change fast with the wavelength. The mean index rises by 0.2810 from 656 to 486 nm, for an Abbe number of 7.8, which doesn't count, since the crystal absorbs at or near those wavelengths.", "Sunlight (AM1.5G) offers 21.3 mA/cm² above the band gap of 1.74 eV, of which a film 500 nm thick on a mirror, with no reflection at its front, absorbs 12.9 by direct transitions. With only the radiative loss of a perfect absorber with that gap, a film's efficiency would be 16.9%.", "Spin–orbit coupling, which is left out, narrows the least direct gap by 0.07 eV, and may move the onsets by as much."]}, "run_times": {"this_property": ["HSE06 single point with band energies (10 atoms, 60 k-points, bands at 5 k-points): 35 s on 16 vCPUs (AMD EPYC).", "r²SCAN+rVV10 single point with independent-particle optics, 2 runs (10 atoms, 48 k-points): 41 s (1 k-point for the optics, 17 empty bands) and 13 min (55 empty bands) on 4 vCPUs (AMD EPYC).", "Together these used 62 vCPU-minutes."]}}